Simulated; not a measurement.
{"what": "The least recoil energy that knocks Zn off a surface, as in sputtering and in the ion step of plasma atomic layer etching", "surface": "a rearranged form of amorphous InGaZnO₄ with OH, then modified (OH replaced by Br: 4 in the cell, or 3.4 per nm²)", "kick": "It's given to the Zn atom, along the outward normal.", "series": "Other records change the material, its ending, the modifier, its coverage, the kicked atoms or the angle.", "method": "Born–Oppenheimer molecular dynamics in plane-wave PAW DFT, with r²SCAN in VASP, a cutoff of 400 eV and no dipole correction. It has Γ alone, Gaussian smearing of 0.08 eV, whose free energy it follows, and the PAW files Br, Ga_d, H, In_d, O and Zn.", "search": "The kicked atoms are given one common velocity, and the rest start still, at 0 K. Velocity Verlet moves them on VASP's forces, with no thermostat and a time step that keeps each move under about 0.1 Å. As bonds stretch, the electrons are solved again from spin-polarised starts, and a lower state is taken. A trial near the threshold then goes back to about where that state became the lower. The energy that it still gains is added to the outward motion of the kicked atoms and their ligands. A trial ends once the leading atom has turned back, or has come clear, with whatever it carries, by 2.5 Å more than the covalent radii's sum and at least 4 Å, or by 0.8 Å less once it's over the whole slab and pulled by under 0.2 eV/Å. One that does neither in 1.6 ps or 700 steps, or that nears the slab's next image, counts as not leaving. One that is clear counts as leaving if it has energy to spare. That is its kinetic energy along the normal, less the binding that remains and the numerical drift of the total energy, of which a hot molecule, or one with atoms that weren't kicked, is charged only its rise's share. The binding comes from the slab and the fragment calculated apart, each neutral and as it stands. Kicks are tried until one that takes it off and one that doesn't lie within 6%. That assumes that a stronger kick never does less, which can fail where the atom runs into others or can take them with it. Where that seemed likely, a weaker kick was tried too.", "limits": "This is one site and one direction, and counts only the first flight. What leaves is taken to be neutral, and the electrons stay in their lowest state that was found. Their total spin is free to change, which a real flight may be too quick for, and would then cost more. There are no vibrations, which would spread the threshold, and no spin–orbit coupling, which would lower it for a heavy open-shell atom. It isn't the ion energy at which sputtering begins, since an ion passes on only part of its energy, and that has to be turned outwards.", "check_against_measurements": "Three thresholds in r²SCAN were checked against electron-beam damage. A threshold's largest part is the energy to free an atom, which was checked by 24 elements' cohesive energies, without zero-point or spin–orbit terms. In r²SCAN those are a mean of 0.36 eV (6%) off, and the differences between elements 0.51 eV (25%), of which 94% have the right sign. The three thresholds meet the marks that were set beforehand, and those differences miss theirs, of 20%. Neither check has a surface of this sort, so it's unchecked.", "slab": "Ga₁₂In₁₂Zn₁₂Br₄H₁₀O₅₁, over 116 Å². The slab was cut from a glass that the learned potential PET-MAD-S 1.6 quenched from the melt, and that r²SCAN+rVV10 relaxed to zero stress. Its lower part is held, and carries three split water molecules. That potential placed the water, and annealed the slab, and r²SCAN+rVV10 then chose among several forms. This is one patch of 1.2 nm² of one glass, whose sites differ from each other and from other patches'. All that, and any count in its name, describes the surface as it was first made. A further search with nothing added, on learned potentials and then in DFT, found a rearranged form, which is the start here. Its energy against the first, in eV a cell, is -0.44 in r²SCAN+rVV10, -0.20 in RPBE and -0.43 in rev-vdW-DF2. Back bonds broken: 3 Ga–O, 2 In–O and 1 Zn–O. New ones: 2 In–O, 1 Ga–O and 1 Zn–O. A real surface needn't have this form. The modified layer is the lowest, in r²SCAN+rVV10 in our DFT code, of those that learned potentials proposed after 5,207 trial structures. A plasma leaves a layer that is less ordered, and often thicker. Its lattice is r²SCAN+rVV10's, from our DFT code. Its free atoms were relaxed in r²SCAN in VASP, to a largest force of 0.03 eV/Å.", "threshold_in_r²SCAN": {"eV": 13.0, "between_eV": [12.64, 13.34], "found": "as the middle of those two kicks, to within 2.7%", "the_Zn_leaves_just_above_it_as": "Zn", "ratio_to_the_frozen_removal_energy": 1.75}, "the_kicked_atoms": {"about": "In r²SCAN, before the kick. Bonds are judged by distance, up to 1.25 times the covalent radii's sum, but none is counted between a compound's cations, and only one for an H on a non-metal. Bader's charges scatter by about 0.1 e between like atoms.", "kicked_mass_Da": 65.4, "depth_of_the_Zn_under_the_highest_atom_Å": 1.8, "bonds_to_the_rest_Å": {"Zn–O": [1.89, 1.93, 2.1], "Zn–Br": [2.46]}, "in_the_way": "Going straight, a kicked Zn would pass 1.77 Å from Br 97. They're 2.46 Å apart at rest, and their covalent radii sum to 2.42. So it probably has to squeeze past, and the threshold may not be a measure of its bonds alone.", "Bader_charges_e": {"the_kicked_Zn": 1.22, "mean_of_the_atoms_that_hold_it": {"Br": -0.53, "O": -1.26}}, "the_slab's_gap_on_these_k_points_eV": 2.19}, "frozen_removal_energy": {"about": "The energy to take the kicked atoms far away with every atom frozen, theirs and the slab's, as single points on the r²SCAN structure. The slab and the free atoms are each neutral, and each the lowest that a few starting spins led to. The other methods start from r²SCAN's electronic states, and only rVV10 has long-range dispersion. Nothing relaxes, so it's more than a desorption energy.", "eV": {"r²SCAN": 7.41, "r²SCAN+rVV10": 7.62, "PBEsol": 7.16, "RPBE": 5.66, "HSE06": 7.52}, "the_methods": "agree that it costs energy", "spread_eV": 1.97, "spread_%_of_r²SCAN's": 26.5, "moments_in_r²SCAN_μB": {"free Zn": 0, "the slab that is left": 2.0}}, "trials_in_r²SCAN": [{"kick_eV": 10.67, "outcome": "the Zn turned back", "after_fs": 258, "steps_calculated": 172, "highest_rise_Å": 4.71, "gained_by_changes_of_spin_state_eV": 0.03, "drift_of_the_total_energy_%_of_the_kick": 0.0}, {"kick_eV": 12.64, "outcome": "the Zn turned back", "after_fs": 264, "steps_calculated": 176, "highest_rise_Å": 5.12, "gained_by_changes_of_spin_state_eV": 0.07, "drift_of_the_total_energy_%_of_the_kick": -0.1}, {"kick_eV": 13.34, "outcome": "Zn leaves", "after_fs": 256, "steps_calculated": 171, "highest_rise_Å": 6.14, "kinetic_energy_along_the_normal_eV": 0.14, "binding_that_remains_eV": 0.11, "spare_eV": 0.04, "gained_by_changes_of_spin_state_eV": 0.04, "drift_of_the_total_energy_%_of_the_kick": -0.1}], "the_slowest_flight_that_left": {"about": "In r²SCAN, after the kick of 13.34 eV. The rise, the kinetic energy and the pull are along the normal, for the centre of mass of the kicked atoms with any ligands that hung on them, less any that have broken away. Their moment is that within the PAW spheres, which hold only part of it.", "columns": ["fs", "rise_Å", "kinetic_energy_eV", "the_cell's_potential_energy_eV", "pull_back_eV_per_Å", "moment_μB"], "rows": [[8.54, 0.53, 12.51, 0.81, 2.88, 0.0], [17.52, 1.06, 10.61, 2.31, 4.12, 0.0], [26.52, 1.54, 8.94, 2.33, 2.64, 0.0], [37.02, 2.06, 7.79, 2.42, 2.23, 0.0], [47.52, 2.54, 6.67, 3.78, 2.69, 0.0], [59.52, 3.05, 5.21, 5.41, 3.29, 0.0], [73.02, 3.53, 3.77, 6.49, 2.6, 0.23], [89.52, 4.04, 2.63, 7.41, 2.04, 0.34], [109.02, 4.53, 1.65, 8.27, 2.14, 0.33], [136.02, 5.02, 0.77, 9.37, 1.14, 0.22], [175.02, 5.52, 0.39, 10.07, 0.79, 0.17], [235.02, 6.01, 0.16, 10.5, 0.23, 0.09]], "hardest_pull_eV_per_Å": 4.14, "at_a_rise_of_Å": 1.14, "as_Zn_comes_clear": {"angle_from_the_normal_deg": 70, "kinetic_energy_of_its_sideways_motion_eV": 0.99, "kinetic_energy_of_the_slab_eV": 1.66, "largest_move_of_an_atom_of_the_slab_Å": 2.31}}, "least_energy_of_a_particle_that_could_give_the_kick": {"about": "By the kinematics of one elastic head-on collision, from the r²SCAN threshold. They hold only for one direct hit from behind the atom, as by an electron that has crossed a thin foil, and aren't thresholds for a plasma's ions.", "an_ion_eV": {"He": 59.7, "Ne": 18.0, "Ar": 13.8, "Kr": 13.2, "Xe": 14.6}, "an_electron_keV": 299.0}, "tests_of_the_method": {"The frozen removal energy in r²SCAN on a shifted 2×2 mesh": {"eV": 7.42, "difference_eV": 0.01, "difference_%": 0.1}}, "structure": {"about": "In Å, with atoms counted from 0.", "cell": [[10.829, 0.0, 0.0], [0.318, 10.751, 0.0], [0.0, 0.0, 26.0]], "symbols": ["O", "O", "Zn", "Zn", "O", "In", "In", "O", "O", "O", "Zn", "O", "O", "In", "Ga", "Ga", "O", "O", "O", "O", "O", "Zn", "O", "In", "In", "O", "O", "O", "O", "In", "O", "In", "Zn", "O", "Ga", "Zn", "In", "O", "Zn", "O", "O", "H", "H", "O", "H", "H", "O", "H", "H", "In", "O", "O", "O", "O", "Ga", "O", "O", "Zn", "O", "O", "Ga", "O", "O", "O", "O", "Ga", "Ga", "In", "Zn", "Zn", "In", "In", "Ga", "O", "O", "O", "Ga", "O", "O", "Zn", "O", "Zn", "O", "O", "O", "O", "O", "Ga", "O", "Ga", "Ga", "H", "O", "H", "Br", "O", "H", "Br", "Br", "Br", "H"], "positions": [[8.868, 9.608, 3.05], [4.489, 2.702, 5.114], [3.717, 7.121, 3.902], [6.086, 3.032, 4.03], [6.423, 4.947, 3.963], [3.377, 4.463, 5.578], [2.622, 1.39, 5.402], [1.716, 3.176, 5.243], [3.888, 10.652, 4.162], [0.259, 7.92, 5.051], [0.766, 6.134, 4.088], [2.601, 5.678, 4.016], [10.501, 5.272, 5.447], [7.698, 0.346, 4.124], [4.83, 9.322, 5.173], [9.493, 8.29, 4.071], [5.386, 7.717, 4.442], [3.435, 8.628, 6.243], [8.09, 4.944, 6.619], [6.345, 10.305, 5.376], [8.415, 7.617, 5.45], [1.709, 9.127, 5.236], [9.246, 10.39, 5.787], [6.727, 6.307, 5.645], [10.23, 7.105, 6.838], [7.258, 2.042, 5.269], [2.184, 5.177, 7.183], [3.678, 0.929, 7.12], [9.913, 2.411, 6.734], [0.573, 3.853, 6.89], [4.987, 5.459, 6.582], [7.68, 9.351, 6.783], [4.381, 7.154, 7.381], [0.994, 0.127, 5.881], [10.218, 0.599, 6.681], [8.079, 2.971, 6.749], [5.629, 1.426, 6.6], [6.286, 7.765, 7.385], [2.419, 8.978, 7.968], [6.467, 2.804, 7.964], [10.09, 6.826, 2.95], [9.985, 6.903, 2.0], [9.552, 5.044, 5.396], [6.706, 1.677, 2.732], [6.159, 1.301, 2.038], [6.772, 5.285, 3.134], [2.513, 8.651, 3.381], [1.832, 8.44, 2.737], [3.297, 10.146, 3.561], [2.276, 5.439, 9.293], [0.544, 8.519, 7.912], [3.288, 7.329, 8.906], [10.401, 5.53, 8.216], [7.162, 5.721, 9.217], [10.233, 9.356, 9.116], [8.744, 8.324, 8.479], [6.574, 0.073, 7.968], [5.652, 4.574, 8.298], [3.016, 10.14, 9.334], [1.559, 2.373, 8.236], [2.933, 1.216, 8.871], [10.011, 0.361, 8.551], [4.241, 4.619, 9.658], [4.452, 1.677, 9.899], [8.924, 3.282, 9.19], [8.669, 4.971, 8.447], [7.087, 7.557, 9.107], [6.554, 1.264, 9.592], [4.086, 8.585, 10.174], [9.213, 0.354, 11.807], [1.707, 2.694, 12.237], [10.791, 2.185, 9.578], [4.784, 3.288, 10.775], [8.252, 7.917, 11.6], [1.585, 1.307, 10.719], [10.235, 6.673, 12.998], [8.406, 3.386, 10.999], [7.507, -0.012, 10.954], [1.048, 4.072, 10.599], [10.168, 8.428, 12.299], [9.704, 2.148, 11.496], [1.878, 10.196, 11.054], [3.791, 3.356, 12.345], [6.621, 2.933, 11.01], [5.982, 8.52, 10.216], [9.134, 5.01, 11.413], [10.751, 9.623, 10.897], [8.442, 6.328, 12.534], [0.932, 4.38, 13.215], [6.975, 9.25, 11.617], [0.198, 5.389, 11.771], [0.549, 4.451, 14.096], [1.225, 6.654, 10.787], [1.79, 7.302, 11.269], [5.603, 9.649, 13.425], [13.666, 8.644, 11.725], [14.135, 8.772, 12.565], [9.616, 10.112, 14.004], [6.717, 5.557, 13.807], [1.911, 0.973, 14.095], [4.226, 2.944, 13.105]], "held_atoms": [0, 1, 2, 3, 4, 5, 6, 7, 8, 9, 10, 11, 12, 13, 14, 15, 16, 17, 18, 19, 20, 21, 22, 23, 24, 25, 26, 27, 28, 29, 30, 31, 32, 33, 34, 35, 36, 37, 38, 39, 40, 41, 42, 43, 44, 45, 46, 47, 48], "kicked_atoms": [79], "direction_of_the_kick": [0, 0, 1], "moves_of_over_0.2_Å_by_the_end_of_the_trial_at_13.34_eV": {"Ga 54": [-0.1, 0.11, 0.15], "O 64": [0.0, 0.04, 0.27], "In 67": [0.17, -0.02, 0.13], "Zn 68": [0.26, 0.07, 0.14], "Zn 69": [0.02, 0.11, 0.21], "O 73": [0.19, 0.41, 1.68], "O 75": [-0.71, -0.75, 2.07], "Ga 76": [0.08, 0.17, 0.36], "O 77": [0.06, -0.09, 0.28], "Zn 79": [-1.19, -3.7, 6.14], "O 80": [0.09, 0.12, 0.24], "O 83": [0.1, -0.05, 0.17], "O 84": [0.36, -0.27, 0.47], "O 85": [0.1, 0.17, 0.45], "O 86": [-0.08, 0.29, 0.09], "Ga 87": [-0.24, 0.36, 1.32], "Ga 89": [0.34, -0.13, 0.49], "Br 97": [-0.48, 2.09, 0.86], "Br 98": [-0.27, -0.34, 0.22], "Br 99": [-0.3, 0.11, 0.2]}}, "run_times": ["r²SCAN relaxation in VASP (101 atoms): 867 s on 32 vCPUs (AMD EPYC).", "single point in VASP (r²SCAN), 5 runs (100 to 101 atoms): 112 to 979 s each on 32 vCPUs (AMD EPYC, Intel Xeon).", "single points of a free atom or molecule in VASP, in several spin states (r²SCAN) (1 atoms): 25 s on 16 vCPUs (AMD EPYC).", "a leg of a r²SCAN trajectory in VASP, 18 runs (101 atoms): 3,568 to 5,281 s each on 32 vCPUs (AMD EPYC, Intel Xeon).", "single points in VASP (r²SCAN, r²SCAN+rVV10, PBEsol, RPBE), 2 runs (100 to 101 atoms): 182 to 869 s each on 32 vCPUs (AMD EPYC).", "single points of a free atom or molecule in VASP, in several spin states (r²SCAN, r²SCAN+rVV10, PBEsol, RPBE) (1 atoms): 69 s on 16 vCPUs (AMD EPYC).", "r²SCAN single point in VASP, with Bader's charges by critic2 (101 atoms): 161 s on 32 vCPUs (AMD EPYC).", "single points in VASP (r²SCAN, HSE06), 2 runs (100 to 101 atoms): 785 to 3,600 s each on 32 vCPUs (AMD EPYC).", "single points of a free atom or molecule in VASP, in several spin states (r²SCAN, HSE06) (1 atoms): 53 s on 16 vCPUs (AMD EPYC)."]}